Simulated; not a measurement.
{"property": "core-level binding energies and their shifts (XPS)", "surface": "bare monoclinic HfO₂(-111)", "species": "B2H6 (diborane), adsorbed whole. 1 of its H is bonded to 1 Hf of the surface.", "structure_from": "r²SCAN+rVV10 in our DFT code relaxed it, after a search with a learned potential. It's the lowest structure found in which the adsorbate stays whole, but the search also met a lower product of a reaction. In that functional it lies at -0.61 eV from the clean slab and the free adsorbate.", "series": ["Core levels after adsorption of B2H6 on bare oxides, changing the oxide", "Core levels after adsorption of B2H6 on monoclinic HfO₂(-111), changing how the surface is ended"], "slab": "The slab was cut from the bulk crystal, with 3 trilayers, of which the lowest is held. Its back is bare and relaxed. Here its cell has 72 O, 36 Hf, 2 B and 6 H in all, on 1.31 nm², which makes 0.76 of the added species per nm².", "definition": "A binding energy is the energy that takes one electron out of that atom's core shell, with the other electrons relaxed and the nuclei held, as in the main line of an X-ray photoelectron spectrum (XPS). It counts from the clean face's vacuum level, with the substrate's own lines held where they are on the clean face, as spectra are aligned in practice. A measured spectrum counts from the sample's Fermi level, and so lies several eV lower, so it's the distances between the lines here, the substrate's included, that compare with one. A shift is this line less the other, so that a positive one is a higher binding energy. Its initial-state part is the change in the depth of the shell's Kohn–Sham level without a hole, and its final-state part is the rest, which is negative where the hole is better screened. Satellites, multiplets and vibrations are left out.", "method": "Plane-wave PAW DFT in VASP 6.6.1, in r²SCAN, HSE06 and PBEsol, all on that one structure, with a cutoff of 450 eV, real-space projectors, Gaussian smearing of 0.05 eV, the Γ point, and the Coulomb kernel cut off across the vacuum. The PAW files are O, Hf_sv_GW, B and H. Each energy is the difference of two self-consistent total energies, with and without the hole (ΔSCF). The hole is spherical and has no spin, and the rest of the core is frozen. The runs have no spin. The electron leaves the slab. Our own classical correction turns the thin slab, with a hole in every cell, into a thick solid with one hole. It treats the hole as a charge in a layered dielectric (after Komsa and Pasquarello, Phys. Rev. Lett. 110, 095505, 2013), whose permittivity is the slab's own answer to a field in r²SCAN. With a hole the bands' fillings are held, with few or no empty bands, so VASP's warnings of too few bands and of their order are expected. The energy is minimised until a step gains under 3 meV, or for at most 16 steps (twice, if those still gain over 30), in PBEsol from the ground state's orbitals, and then in each other functional from the last one's. That aims at the state which grows out of the ground state, though where the hole pulls an empty level down, electrons can drift into it. Charges are Bader's, from critic2, and count the hole's own. They're only a rough guide to a shift, since a hole makes its atom's basin swell, and the border between two atoms of one element moves easily. So a species' gain of Bader electrons overstates what the hole draws from the slab, most of all where its atom is bonded to the surface. A bond here is a distance within about 0.4 Å of the sum of two covalent radii.", "scale": "The calculation gives only differences, so each functional is made to match one measured line of each element, which no shift depends on: B 1s at 199.98 eV in BCl3 gas (as given by Beach, 1985); Hf 4f7/2 at 14.2 eV from the Fermi level in hafnium (as given by the X-Ray Data Booklet), with HSE06 made to match r²SCAN on HfCl4 gas instead; O 1s at 539.9 eV in H2O gas (as given by Ozaki et al., 2016). ", "known_errors": "Our lab check was on OH, water and small molecules on oxides, half of them on TiO₂. r²SCAN missed 14 measured shifts between two lines of one element in one sample by 0.30 eV on average, or 11% of their mean size (HSE06 by 0.31 eV and PBEsol by 0.29 eV), and by 1.1 at most, and had the right sign in 14 of the 14 of 0.2 eV or more. It missed 4 distances between lines of unlike elements by 0.34 eV on average, or 0.16% (HSE06 by 0.26 eV and PBEsol by 0.53 eV), and by 0.5 at most. That met our own marks. It had no case like this one, with such a species on this sort of substrate, so these values' errors may be larger. A transition metal's own line in a compound is less sure: r²SCAN missed 6 measured shifts of Ti, Cr, Fe and Co between gases by 0.45 eV on average, or 18% (HSE06 by 0.30 eV). The scale of Hf is set in a metallic crystal, and carries over to other materials less well. On such scales r²SCAN's binding energies of gases were off from measurements by -0.1 to +0.1 eV for Sn, -1.2 to -0.3 eV for Ti, -1.1 to -0.3 eV for Cr, +0.3 to +0.4 eV for Fe and +0.2 to +0.9 eV for Co (at most 0.3%), and no other element was tested. A distance between such a line and another element's has that error too, and shifts between like compounds should be surer. On the molecules by which we chose the PAW files, r²SCAN's shifts differed on average from those of all-electron PySCF, whose whole core relaxes, by 0.10 eV for B (3%; 5 molecules; 0.12 eV in the final-state part alone), 0.04 eV for Hf (2%; 3 molecules; 0.25 eV in the final-state part alone) and 0.03 eV for O (2%; 8 molecules; 0.05 eV in the final-state part alone). In tests on a few insulators and semiconductors, a line moved by 0.03 eV on average and 0.16 at most with the holes twice as far apart, at the same coverage (21 holes, in PBEsol); by 0.03 eV on average and 0.10 at most with a thicker slab (9 holes, in PBEsol); by 0.01 eV on average and 0.08 at most with a finer k-mesh (15 holes, in PBEsol); by 0.03 eV on average and 0.13 at most with a cutoff of 600 eV and exact projectors (9 holes, in r²SCAN). Between our thin slabs of one compound, the distance of the substrate's own lines from each other varies by up to about 0.4 eV (0.7 in SrTiO₃). No shift of a surface species from a free molecule was checked against measurements, and such a one also has the error of the face's vacuum level. The lines are for this coverage, and include the field of the species in the other cells. In three PBEsol tests outside metals, a quarter of the coverage moved a line by 0.14 to 0.37 eV, or 14 to 27% of the species' change to the vacuum level. A line also depends on its structure: bonds 0.02 Å shorter moved one molecule's Hf 4f by 0.22 eV.", "substrate": {"about": "Its own lines are of a hole on one atom near the clean slab's middle, which is only 4 Å under its outermost atoms, moved by their initial-state shifts to the mean of that element's atoms there.", "binding_energy_eV": {"Hf 4f7/2": {"r²SCAN": 21.57, "HSE06": 21.54, "PBEsol": 21.24}, "O 1s": {"r²SCAN": 535.48, "HSE06": 535.48, "PBEsol": 535.65}}, "standard_deviation_of_those_atoms'_levels_in_r²SCAN_eV": {"Hf": 0.1, "O": 0.33}, "electronic_permittivity_in_the_slab's_middle_in_r²SCAN": 4.5, "change_of_the_vacuum_level_from_the_clean_face's_in_r²SCAN_eV": -0.26}, "lines": [{"line": "B 1s", "atom": "B1", "which_is": "B in B2H6, bonded to 4 H and B", "atoms_like_it_with_itself": 2, "bond_lengths_ang": {"H": [1.19, 1.2, 1.32, 1.33], "B": [1.72]}, "height_over_the_clean_face's_outermost_heavy_atom_ang": 1.9, "binding_energy_eV": {"r²SCAN": 196.04, "HSE06": 195.94, "PBEsol": 196.14}, "shifts": [{"from": "free B2H6's B bonded to 4 H and B", "eV": {"r²SCAN": -0.76, "HSE06": -0.71, "PBEsol": -0.87}, "initial-state_part_in_r²SCAN_eV": 0.77, "final-state_part_in_r²SCAN_eV": -1.53}], "in_r²SCAN": {"bader_charge_without_and_with_the_hole_e": [1.81, -0.09], "species'_gain_of_bader_electrons_with_the_hole": 0.17, "range_of_the_like_atoms'_initial-state_shifts_from_this_one_eV": [0.0, 0.09], "correction_for_the_hole's_images_already_included_eV": 2.67}}, {"line": "Hf 4f7/2", "atom": "Hf2", "which_is": "surface Hf bonded to 6 O and H", "atoms_like_it_with_itself": 1, "bond_lengths_ang": {"O": [2.02, 2.08, 2.09, 2.15, 2.22, 2.24], "H": [2.32]}, "height_over_the_clean_face's_outermost_heavy_atom_ang": -1.1, "binding_energy_eV": {"r²SCAN": 21.79, "HSE06": 21.79, "PBEsol": 21.44}, "shifts": [{"from": "the substrate's own line", "eV": {"r²SCAN": 0.22, "HSE06": 0.25, "PBEsol": 0.2}, "initial-state_part_in_r²SCAN_eV": 0.16, "final-state_part_in_r²SCAN_eV": 0.06}], "in_r²SCAN": {"bader_charge_without_and_with_the_hole_e": [2.62, 2.74], "correction_for_the_hole's_images_already_included_eV": 2.2}}], "agreement_of_the_functionals": {"shifts_whose_sign_they_agree_on": 2, "shifts_whose_sign_they_disagree_on": 0, "their_mean_span": "0.10 eV, or 21% of the shifts' mean size"}, "clean_face's_top_atoms'_binding_energies_in_r²SCAN_eV": ["Hf bonded to 6 O, 1.4 Å deep: 21.67", "Hf bonded to 7 O, 1.4 Å deep: 21.33"], "structure": {"about": "In Å, with z along the outward normal. The atoms with lines are numbered, and the rest of the species and the slab's nearest atoms follow.", "cell_ang": [[11.87, 0.0, 0.0], [-4.945, 11.033, 0.0], [0.0, 0.0, 22.0]], "atoms": ["B1 0.00 0.00 0.00", "Hf2 -2.70 -0.39 -3.06", "B -1.71 0.18 0.01", "H -2.35 -0.48 -0.77", "H -0.93 -0.66 0.66", "H -2.29 0.86 0.79", "H 0.69 0.57 0.78", "H -0.79 0.89 -0.58", "H 0.49 -0.73 -0.82", "O -2.66 -0.75 -5.05", "O -3.89 -1.95 -2.38", "O -0.69 0.20 -3.19", "O -1.45 -2.13 -2.85", "O -0.57 2.63 -1.93", "O -4.72 0.07 -3.85", "O -3.28 1.69 -2.47", "Hf 0.45 -1.60 -3.35", "O 2.34 -2.02 -2.49", "Hf 0.53 1.85 -3.39", "Hf -4.38 0.14 -5.95", "Hf -5.74 -1.83 -3.35", "Hf -2.74 -3.81 -2.83", "O 2.38 1.75 -2.37", "Hf -5.15 2.08 -3.36", "O 1.68 -0.04 -4.07"]}, "run_times": ["the ground state of a slab in VASP, in PBEsol and then r²SCAN and then HSE06, with its answer to a field (116 atoms): 2,594 s on 16 vCPUs (AMD EPYC).", "a core hole of a slab in VASP, in PBEsol and then r²SCAN and then HSE06, 2 runs (116 atoms): 1,550 to 1,620 s each on 16 vCPUs (AMD EPYC)."]}